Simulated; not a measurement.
{"formula": "Hf3GeP2", "space_group": "Immm", "property": "Bader charges", "method": {"name": "r²SCAN, with Bader's analysis of the density", "program": "our DFT code", "known_error": "In our tests on over 100 crystals, our DFT code's and VASP's mean charges of an element differed by 0.01 e in the median, and by about 0.3 e at most, in perchlorates, where our DFT code's match a calculation with all the electrons."}, "notes": ["A Bader charge is not an oxidation state: in a salt it's usually smaller, and in an alloy it also counts how the atoms share the space.", "Our own script averages the atoms' charges, and gives any maximum of the density on a bond between two like atoms of a non-metal or metalloid to those atoms.", "Electrons between the atoms, as in an electride, count as an atom's unless the density has a maximum there.", "The values leave out spin–orbit coupling."], "structure": {"cell": {"a": 3.74, "b": 5.284, "c": 11.215}, "sites": [["Hf", "2a", 0, 0, 0], ["Hf", "4i", 0, 0, 0.3261], ["Ge", "2d", 0.5, 0, 0.5], ["P", "4j", 0.5, 0, 0.1647]], "relaxed_in": "r²SCAN", "starting_structure": "a calculated one from the Alexandria database"}, "values": {"mean_charges_e": {"Hf": 1.75, "Ge": -1.63, "P": -1.8}, "mean_basin_volumes_Å3": {"Hf": 13.6, "Ge": 24.0, "P": 22.9}}, "ground_state": {"method": "r²SCAN", "program": "our DFT code", "energy_above_hull_meV_per_atom": 44, "magnetic_order": "none"}, "run_times": {"this_property": ["Our DFT code, r²SCAN single point with Bader charges (6 atoms, 960 k-points): 33 s on 4 vCPUs (AMD EPYC)."]}}